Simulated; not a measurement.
{"property": "XPS core-level shifts at a defect", "host": "α-quartz SiO₂", "formula": "SiO2", "space_group": "P3_221", "defect": "N on a site of O next to a vacancy of O", "symbol": "N_O–v_O(-1)", "charge": -1, "series": ["Core-level shifts of N in α-quartz SiO₂", "Core-level shifts of the host's atoms around a guest on a site of O next to a vacancy of O in α-quartz SiO₂"], "method": "Every value is calculated by DFT, and not measured, in the plane-wave PAW program VASP 6.6.1. The cell has 144 sites, on a lattice from r²SCAN in our DFT code, with one mean-value k-point, a cutoff of 410 eV and the PAW files N, O and Si_GW. The start is the lowest state of this charge in an earlier search of many sites, shapes and spins, in r²SCAN and HSE06. Its relaxation is in the meta-GGA r²SCAN, as a closed shell. That state's bonds, charges and core levels are used to choose at most three atoms, within 5.5 Å of the defect. On that structure, r²SCAN, the screened hybrid HSE06 and the GGA PBEsol give each one's binding energy as the difference of two total energies (ΔSCF), without and with a whole core hole. Its electron leaves the cell, the valence electrons relax, and the atoms and the other core electrons are held. The hole has no spin, and there is no spin–orbit coupling. Such an energy holds a constant of the PAW file, so only its shift is given, from a reference in the same supercell. Our own code aligns each cell with the perfect one by its far atoms' core levels, and takes out the potential of a charged defect's images, as Kumagai and Oba's point charges (Phys. Rev. B 89, 195205) in the crystal's calculated static permittivity. Bader charges are from critic2, with the smooth valence density summed in the whole density's basins, so they can differ from all-electron ones. The warm-ups start from neutral atoms' density, which in a charged cell draws a harmless warning from VASP's mixer (BRMIX).", "definitions": "A positive shift is to a higher binding energy. It's that between two peaks of one sample, with one Fermi level, in the limit of few defects. A defect that moves the Fermi level also moves all the peaks together, which isn't counted. A charged defect's own potential is counted, with no screening by free carriers or by a nearby defect of the other sign. The initial-state part is from the Kohn–Sham core level in the ground state, and the screening part is the rest, which is negative where the electrons screen the hole better than at the reference. The final state is the one that an SCF with a closed shell reached, and there are no satellites, widths or intensities. Few atoms lie beside a dilute defect, so a shift doesn't show that its peak could be seen. A small v is a vacancy.", "lab_check": "This method missed its lab check, whose mark was a mean miss of 25%. On 36 shifts of a host's atom with one or two known bonds changed, r²SCAN's mean miss was 0.63 eV, or 56% of the measured shifts' mean size (59% in HSE06 and 52% in PBEsol). Of the 34 that were measured at 0.3 eV or more, it gave 33 the right sign and 1 almost no shift, but it gave the smaller shift of Si–H in silicon the wrong sign. All are lines of O, C, Si, Ge or As, so no metal's line was checked, and none was measured at a lone defect in a bulk crystal. They are of the same bond at a surface, at an interface or in a film, where its strain, screening and charge differ. Our shift was too large in 13 of the 14 where our defect was charged (mostly O–H), and too small in 15 of the 22 where it was neutral. On 6 shifts between two forms of a guest, mostly in heavily doped or implanted samples, r²SCAN's mean miss was 2.55 eV (89%), with every sign right. Most of that miss is from two shifts in SiO₂ between forms of opposite charge, which it made about 2.5 times too large.", "known_error": "In our tests in r²SCAN, a cell about twice as large moved 35 shifts at 16 charged defects by a mean 0.02 eV (1.5% of their mean size) and at most 0.08, and 12 shifts at 6 neutral ones by a mean 0.04 eV (6%) and at most 0.15, at a deep defect in silicon. A cutoff of 600 eV with harder PAW files for the light elements moved 20 shifts by a mean 0.01 eV (0.7%). Like atoms' core levels in the perfect cells differ by up to 0.04 eV, and mostly by under 0.01, so a shift of under 0.1 eV means little. Searching 61 defects again, with three times the random moves, found a lower state at 7 of their 183 stable charges (4%).", "notes": ["In our tests on a few gas molecules, the frozen core of this PAW file for Si made Si 2p shifts about 10% larger than all-electron ΔSCF's in PySCF with bonds to F or Cl, and about 20% with bonds to O."], "lines": [{"line": "N 1s", "atom": "N1", "which": "the defect's own N", "neighbours_in_r²SCAN": "2 Si at 1.62 Å", "Bader_charge_in_r²SCAN_e": -2.22, "against": "the line of N_O(-1) in the same crystal", "shift_eV": {"r²SCAN": 0.02, "HSE06": 0.02, "PBEsol": 0.02}, "agreement_between_methods": "The three methods agree that it's within 0.1 eV of zero. They span 0.00 eV.", "parts_in_r²SCAN_eV": {"initial_state": 0.21, "screening": -0.19}, "alignment_and_images_included_in_r²SCAN_eV": -0.02, "reference_sites_in_r²SCAN": [{"neighbours": "2 Si at 1.62 Å", "Bader_charge_e": -2.23}]}, {"line": "Si 2p", "atom": "Si2", "which": "the Si whose bonds the defect changes most, or one of several such, which is on or near a site of its own, 1.3 Å from the nearest part of the defect", "neighbours_in_r²SCAN": "1 N at 1.62 Å, 2 O at 1.66 to 1.67 Å and 1 Si at 2.41 Å", "Bader_charge_in_r²SCAN_e": 2.75, "against": "the line of Si in the perfect crystal", "shift_eV": {"r²SCAN": -3.01, "HSE06": -2.97, "PBEsol": -2.83}, "agreement_between_methods": "The three methods agree on the sign. They span 0.18 eV, or 6% of their mean size.", "parts_in_r²SCAN_eV": {"initial_state": -2.35, "screening": -0.66}, "alignment_and_images_included_in_r²SCAN_eV": -0.76, "reference_sites_in_r²SCAN": [{"neighbours": "4 O at 1.61 to 1.62 Å", "Bader_charge_e": 3.23}]}, {"line": "O 1s", "atom": "O8", "which": "of the O at and around the defect, the one with the largest initial-state shift, which is on or near a site of its own, 2.5 Å from the nearest part of the defect", "neighbours_in_r²SCAN": "2 Si at 1.61 to 1.67 Å", "Bader_charge_in_r²SCAN_e": -1.62, "against": "the line of O in the perfect crystal", "shift_eV": {"r²SCAN": -1.71, "HSE06": -1.71, "PBEsol": -1.65}, "agreement_between_methods": "The three methods agree on the sign. They span 0.06 eV, or 4% of their mean size.", "parts_in_r²SCAN_eV": {"initial_state": -1.37, "screening": -0.34}, "alignment_and_images_included_in_r²SCAN_eV": -0.74, "reference_sites_in_r²SCAN": [{"neighbours": "2 Si at 1.61 to 1.62 Å", "Bader_charge_e": -1.62}]}], "structure_in_r²SCAN": {"shape": "One N lies on a 2-fold site of O, with 2 Si at 1.62 Å. A 2-fold site of O is empty, 2.45 Å from the N. Of the host's other atoms, these have drawn together: Si–Si from 3.06 to 2.41 Å.", "largest_force_eV_per_Å": 0.02, "nearest_and_most_shifted_atoms": {"columns": "atom, x, y and z (Å from the defect's middle), Bader charge (e), and initial-state shift (eV; N 1s, O 1s and Si 2p) from its own site in the perfect crystal, or for one of the defect's own atoms from its reference", "rows": ["N1 0.076 -0.506 1.115 -2.22 +0.21", "Si2 -0.773 0.154 -0.101 +2.75 -2.35", "Si3 0.336 1.716 -1.567 +2.06 -1.33", "Si4 0.453 -1.940 1.772 +3.18 -2.00", "O5 -1.703 -0.880 -0.998 -1.64 -1.31", "O6 1.789 1.466 -2.320 -1.62 -0.86", "O7 -0.607 2.260 -2.808 -1.62 -0.93", "O8 -1.917 1.229 0.479 -1.62 -1.37", "O9 0.533 3.014 -0.580 -1.62 -0.98", "O10 1.944 -1.935 2.476 -1.63 -1.31", "O11 0.486 -3.201 0.699 -1.62 -1.35", "O12 -0.527 -2.517 2.989 -1.62 -1.27", "O13 -0.581 2.427 2.480 -1.62 -0.84", "O14 -0.070 -0.748 -4.219 -1.62 -0.56", "O15 3.010 1.048 0.681 -1.62 -0.72", "O16 -0.068 0.528 4.303 -1.61 -0.76"]}, "references": {"N_O(-1)": "One N lies on a 2-fold site of O, with 2 Si at 1.62 Å."}, "primitive_cell_Å": ["4.9192 0.0000 0.0000", "-2.4596 4.2602 0.0000", "0.0000 0.0000 5.4160"], "supercell_matrix": [[-2, 1, 0], [-2, -3, 0], [2, 1, 2]], "nearest_image_Å": 13}, "run_times": ["r²SCAN relaxation in VASP, with core levels and a triplet's single point, 2 runs (143 to 144 atoms): 864 to 1,890 s each on 16 vCPUs (AMD EPYC).", "r²SCAN relaxation of the perfect cell in VASP, with core levels and Bader charges (144 atoms): 271 s on 16 vCPUs (Intel Xeon).", "r²SCAN single point in VASP, and its Bader charges in critic2, 3 runs (143 to 144 atoms): 145 to 305 s each on 16 vCPUs (AMD EPYC).", "r²SCAN single points without a core hole and with each, in VASP, from a semilocal warm-up, 4 runs (143 to 144 atoms): 248 to 607 s each on 16 vCPUs (AMD EPYC, Intel Xeon).", "HSE06 single point without a core hole, in VASP, from a semilocal warm-up, 3 runs (143 to 144 atoms): 331 to 830 s each on 16 vCPUs (AMD EPYC).", "HSE06 single point with a core hole, in VASP, from a semilocal warm-up, 6 runs (143 to 144 atoms): 411 to 1,044 s each on 16 vCPUs (AMD EPYC, Intel Xeon).", "PBEsol single points without a core hole and with each, in VASP, from a semilocal warm-up, 4 runs (143 to 144 atoms): 152 to 405 s each on 16 vCPUs (AMD EPYC, Intel Xeon).", "PBEsol single point without a core hole, in VASP, from a semilocal warm-up (144 atoms): 74 s on 16 vCPUs (Intel Xeon)."]}